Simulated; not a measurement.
{"material": "amorphous SiO₂/largely crystalline HfO₂ with an oxide layer of 50% Gd and 50% La, at 10.9×10¹⁴ cations/cm²", "family": "thinner and thicker dipole layers between amorphous silica and largely crystalline hafnia", "design": {"dopant": "Gd", "codopant": "La", "share": 50, "cations": 12}, "added_cations_1e14_per_cm2": {"Gd": 5.44, "La": 5.44}, "method": "Learned potentials made this structure. NEP89 quenched the two films, and PET-MAD relaxed them, and then, with every mass set to 25 u, melted the middle of the stack at 5000 K, held it at 3200 K for 4.5 ps, cooled it to 1400 K in 9 ps and then to 100 K, and relaxed it. r²SCAN in VASP at 420 eV (PAW, Γ point, dipole correction) then relaxed it for up to 12 steps, towards 0.12 eV/Å. Atoms tagged 0 stayed where the potentials put them, and those tagged 2 moved as one body. A threshold shift is the vacuum step of a blank, which is the same stack with a layer of HfO₂, less this stack's. The learned potential is poor for open 4f shells, so it melted Y in place of Gd, and only the DFT relaxation tells the two apart. There Gd is trivalent, with its 4f electrons held in the core, so their levels are left out of the gap. Our DFT code has no PAW file of Eu, Gd or Yb with 4f in the core, so VASP calculated these cells. The undoped ones are our DFT code's. The blank's layer has as many cations as this one. What HSE06 adds to the blank is taken from a blank with eight. No cell was tested for whether bonds still join the silica to the hafnia.", "check_against_measurements": "At this dose the method failed its check. With La, Al and Y, mean shifts from the blank were 0.37 V off, where predicting no shift gives 0.29, though the three came out in the measured order. From the stack with no layer, which wasn't the check's zero, they were 0.20 V off. The measured values were interpolated or scaled from other doses, and the other elements and quantities are unchecked at this one. Measured with Gd alone, in other stacks: about −0.35 V from a cap of unknown dose, though +0.11 V without the gate's silicon overlayer (Caraveo-Frescas et al., Applied Physics Letters, 2012). Measured with La alone, in other stacks: −55 mV for each 10¹⁴/cm² (Suarez-Segovia et al., IEEE Electron Device Letters), and −0.35 V from a cap of unknown dose (Sato et al., VLSI Symposium 2008).", "limits": "There is no silicon channel, gate metal or fixed charge, and the layer was put at the interface by hand. The potentials have no explicit long-range electrostatics. PET-MAD's energies favour large dipoles more than r²SCAN's do, so it probably exaggerates differences between layers. The slab's free faces can set its gap. The melt's height is fixed by an assumed volume for each oxide, which the added thickness mostly repeats.", "note": "This is one small glass. Its step scatters from glass to glass by 0.6 to 1.2 V, depending on the layer, so only the mean of many is a prediction. A state's shares are of its weight inside VASP's PAW spheres, and another division would give other shares.", "zero_of_the_shifts": "The blank only adds HfO₂ to HfO₂, which should shift nothing, yet its vacuum step lies 0.41 ± 0.05 V from that of the stack with no layer, for an unknown cause. So the zero of these shifts is unsure by about that much, and those from the blank were mostly more negative than the measured ones.", "threshold_shift_of_all_cells_V": {"mean": -0.717, "standard_error": 0.077, "cells": 127, "mean_from_the_stack_with_no_layer": -0.307}, "r2SCAN": {"vacuum_step_hafnia_less_silica_eV": -2.403, "slab_gap_eV": 2.891, "highest_filled_state_shares": {"O": 0.97, "Si": 0.01, "Hf": 0.0, "Gd": 0.0, "La": 0.01}, "lowest_empty_state_shares": {"O": 0.14, "Si": 0.0, "Hf": 0.86, "Gd": 0.0, "La": 0.0}, "threshold_shift_V": 0.747, "largest_force_left_eV_per_angstrom": 0.447, "dopants": {"Gd": {"effective_coordination_number": 5.1, "oxygen_bond_angstrom": 2.28, "share_of_its_oxygens_on_Si": 0.4, "share_of_its_oxygens_on_Hf": 0.32}, "La": {"effective_coordination_number": 6.0, "oxygen_bond_angstrom": 2.454, "share_of_its_oxygens_on_Si": 0.46, "share_of_its_oxygens_on_Hf": 0.31}}, "Si_O_Si_bridges": 41, "oxygens_on_one_Si": 14, "O_O_bonds": 0}, "structure_from_the_learned_potentials": {"cell_angstrom": [10.5, 10.5, 31.0], "elements": "O Si O O Si O O O O O O O Si Si O O Si Si O O Si O O O O O O Si Si O Si Si O Si Si Si O Si O O O Si Si O O O O O Si Si O O Si Si O O O O O O Si O O O O Si O O O O Si O O O O Hf O O Hf O O O O O O O Hf O O O O O O Hf O O O O Hf O O O Hf Hf O O Hf Hf O O O O O O O O Hf O Hf O Hf Hf O Hf O Hf O Hf O Hf Hf O Hf O O Hf O Hf Hf O O Hf O Hf Gd La O Gd O Gd La O O O O Gd La O O La O O Gd O O O La Gd O O O O O La", "tags": "111010100010011100000100100111111011000101011111000100100001010010110010122222112211112221212122112212111122211111121222122221212111212122211211111111111111111111111111111111", "positions_angstrom": [[2.822, 5.327, 10.615], [3.971, 10.028, 12.118], [10.416, 1.707, 10.894], [10.174, 3.996, 5.422], [9.537, 0.909, 16.42], [6.128, 1.006, 5.9], [8.234, 2.54, 12.178], [4.032, 7.667, 8.524], [0.287, 7.834, 7.738], [8.171, 8.088, 8.088], [8.538, 2.186, 16.451], [9.475, 1.37, 5.814], [5.433, 10.312, 6.795], [3.142, 4.026, 9.689], [9.658, 8.623, 10.105], [8.746, 0.025, 11.816], [9.619, 8.668, 8.488], [2.504, 10.096, 7.056], [2.319, 4.42, 5.801], [2.261, 8.677, 6.254], [0.765, 8.012, 6.194], [6.879, 6.552, 10.138], [1.303, 0.606, 6.683], [10.314, 9.224, 5.583], [9.231, 8.303, 12.851], [5.412, 8.695, 6.477], [7.575, 3.194, 5.724], [3.096, 6.718, 11.43], [4.961, 2.287, 11.531], [5.379, 3.164, 12.832], [6.315, 7.256, 11.459], [8.805, 1.498, 11.118], [10.217, 4.187, 10.061], [4.936, 7.294, 7.22], [6.556, 6.337, 14.451], [0.718, 3.117, 10.836], [6.409, 2.52, 8.027], [6.594, 1.3, 9.088], [6.242, 6.45, 7.667], [1.923, 2.981, 9.742], [8.523, 5.543, 8.646], [8.818, 8.919, 11.47], [10.264, 0.127, 6.467], [5.07, 9.394, 13.114], [1.382, 3.34, 12.313], [3.879, 1.198, 12.151], [4.707, 7.07, 11.385], [7.136, 8.679, 11.342], [9.132, 2.937, 6.131], [0.816, 5.0, 6.055], [6.099, 10.469, 8.278], [2.356, 7.837, 10.511], [6.217, 2.586, 6.402], [9.75, 4.507, 8.52], [2.69, 6.529, 12.976], [9.269, 3.171, 7.735], [0.504, 5.069, 7.653], [4.152, 6.164, 6.343], [0.719, 6.55, 5.49], [4.358, 3.381, 10.512], [3.755, 4.588, 6.574], [6.791, 6.598, 12.855], [2.544, 9.824, 8.648], [3.454, 4.271, 8.137], [2.572, 9.621, 12.822], [7.463, 6.754, 8.66], [0.242, 1.352, 15.422], [8.126, 1.336, 9.629], [3.888, 0.28, 6.654], [4.923, 3.544, 6.075], [3.304, 8.727, 9.549], [9.679, 10.195, 7.93], [3.256, 0.751, 18.037], [2.692, 2.428, 23.558], [10.466, 2.42, 23.752], [4.096, 7.669, 24.048], [2.724, 0.671, 25.508], [7.976, 0.672, 25.509], [10.462, 4.191, 19.898], [3.604, 9.249, 19.721], [10.46, 5.916, 23.757], [7.97, 4.17, 25.523], [8.764, 0.668, 21.73], [3.721, 2.584, 19.863], [1.133, 0.693, 21.674], [4.074, 5.858, 20.048], [9.343, 4.167, 24.048], [2.72, 4.168, 25.518], [0.286, 0.665, 25.567], [8.748, 10.054, 16.044], [2.684, 5.914, 23.56], [6.652, 7.379, 21.274], [7.934, 5.914, 23.562], [7.98, 5.891, 21.484], [7.943, 2.43, 23.562], [10.467, 9.414, 23.749], [6.059, 9.685, 20.428], [3.813, 7.717, 21.915], [1.434, 2.419, 25.14], [7.973, 7.667, 25.513], [1.316, 7.673, 21.503], [5.532, 7.674, 25.578], [5.014, 7.788, 20.136], [10.283, 0.687, 20.017], [1.036, 9.571, 19.805], [9.17, 4.13, 21.867], [4.096, 4.171, 24.047], [6.685, 2.422, 25.145], [5.213, 9.419, 23.756], [6.191, 2.087, 20.362], [8.951, 9.321, 19.829], [6.644, 4.333, 21.623], [9.106, 7.673, 21.904], [3.793, 4.143, 21.984], [5.637, 3.061, 16.502], [0.282, 7.668, 25.572], [5.096, 4.015, 20.361], [5.536, 0.671, 25.57], [9.348, 7.665, 24.045], [5.529, 4.17, 25.576], [7.744, 9.249, 21.412], [4.102, 0.672, 24.044], [2.721, 7.667, 25.515], [6.68, 5.92, 25.148], [5.217, 2.423, 23.755], [7.809, 2.561, 21.454], [5.21, 5.922, 23.761], [2.383, 9.468, 21.431], [2.691, 9.418, 23.559], [2.512, 5.933, 21.409], [10.427, 7.706, 19.945], [8.932, 2.536, 19.768], [1.433, 9.415, 25.14], [10.372, 0.687, 17.885], [7.943, 9.418, 23.56], [2.373, 2.391, 21.423], [0.279, 4.166, 25.574], [9.353, 0.667, 24.042], [6.683, 9.419, 25.142], [3.749, 0.649, 21.716], [6.591, 1.023, 14.493], [1.429, 5.914, 25.144], [2.773, 7.56, 16.651], [4.664, 0.653, 19.562], [1.99, 9.399, 17.554], [5.078, 5.305, 16.934], [2.818, 2.405, 14.829], [7.318, 2.936, 14.105], [7.036, 4.91, 14.981], [1.644, 0.881, 13.844], [3.238, 4.229, 13.518], [7.27, 7.485, 15.342], [0.254, 4.181, 17.932], [9.18, 5.937, 19.879], [5.858, 1.403, 10.532], [7.106, 2.557, 18.002], [4.721, 0.99, 15.843], [0.265, 7.838, 17.997], [2.511, 10.13, 15.506], [7.394, 9.493, 13.956], [6.022, 0.616, 18.059], [5.725, 7.346, 18.378], [3.632, 8.304, 14.653], [4.214, 9.607, 10.561], [5.341, 9.271, 15.883], [2.882, 4.546, 16.779], [1.768, 2.519, 17.162], [1.421, 6.041, 17.436], [4.915, 6.34, 14.715], [1.027, 2.331, 19.777], [1.288, 5.956, 19.667], [1.335, 4.203, 21.473], [6.246, 4.435, 18.816], [7.064, 8.881, 17.311]]}, "structure_after_r2SCAN": {"cell_angstrom": [10.5, 10.5, 31.0], "elements": "O Si O O Si O O O O O O O Si Si O O Si Si O O Si O O O O O O Si Si O Si Si O Si Si Si O Si O O O Si Si O O O O O Si Si O O Si Si O O O O O O Si O O O O Si O O O O Si O O O O Hf O O Hf O O O O O O O Hf O O O O O O Hf O O O O Hf O O O Hf Hf O O Hf Hf O O O O O O O O Hf O Hf O Hf Hf O Hf O Hf O Hf O Hf Hf O Hf O O Hf O Hf Hf O O Hf O Hf Gd La O Gd O Gd La O O O O Gd La O O La O O Gd O O O La Gd O O O O O La", "tags": "111010100010011100000100100111111011000101011111000100100001010010110010122222112211112221212122112212111122211111121222122221212111212122211211111111111111111111111111111111", "positions_angstrom": [[2.765, 5.264, 10.597], [3.765, 10.137, 11.965], [10.446, 1.617, 10.874], [10.174, 3.996, 5.422], [8.974, 1.113, 16.063], [6.128, 1.006, 5.9], [8.27, 2.608, 11.983], [4.032, 7.667, 8.524], [0.287, 7.834, 7.738], [8.171, 8.088, 8.088], [7.996, 2.408, 16.077], [9.475, 1.37, 5.814], [5.433, 10.312, 6.795], [3.122, 3.995, 9.656], [9.628, 8.621, 10.116], [8.74, 0.02, 11.835], [9.619, 8.668, 8.488], [2.504, 10.096, 7.056], [2.319, 4.42, 5.801], [2.261, 8.677, 6.254], [0.765, 8.012, 6.194], [6.901, 6.554, 10.157], [1.303, 0.606, 6.683], [10.314, 9.224, 5.583], [9.148, 8.273, 12.867], [5.412, 8.695, 6.477], [7.575, 3.194, 5.724], [3.041, 6.68, 11.337], [4.907, 2.354, 11.445], [5.236, 3.276, 12.731], [6.248, 7.254, 11.436], [8.81, 1.45, 11.034], [10.194, 4.147, 10.047], [4.936, 7.294, 7.22], [6.356, 6.362, 14.496], [0.69, 3.085, 10.796], [6.409, 2.52, 8.027], [6.594, 1.3, 9.088], [6.242, 6.45, 7.667], [1.921, 2.928, 9.743], [8.523, 5.543, 8.646], [8.78, 8.896, 11.479], [10.264, 0.127, 6.467], [4.737, 9.451, 13.06], [1.239, 3.306, 12.297], [3.786, 1.288, 12.014], [4.646, 7.054, 11.292], [7.077, 8.695, 11.324], [9.132, 2.937, 6.131], [0.816, 5.0, 6.055], [6.099, 10.469, 8.278], [2.304, 7.801, 10.425], [6.217, 2.586, 6.402], [9.75, 4.507, 8.52], [2.564, 6.594, 12.866], [9.269, 3.171, 7.735], [0.504, 5.069, 7.653], [4.152, 6.164, 6.343], [0.719, 6.55, 5.49], [4.429, 3.37, 10.304], [3.755, 4.588, 6.574], [6.618, 6.676, 12.892], [2.544, 9.824, 8.648], [3.454, 4.271, 8.137], [2.284, 9.782, 12.49], [7.463, 6.754, 8.66], [-0.382, 1.495, 14.97], [8.145, 1.247, 9.566], [3.888, 0.28, 6.654], [4.923, 3.544, 6.075], [3.284, 8.708, 9.518], [9.679, 10.195, 7.93], [2.668, 0.993, 17.538], [1.962, 2.702, 23.032], [9.736, 2.694, 23.226], [3.366, 7.943, 23.522], [1.994, 0.945, 24.982], [7.246, 0.946, 24.983], [9.758, 4.461, 19.399], [2.91, 9.541, 19.268], [9.73, 6.19, 23.231], [7.24, 4.444, 24.997], [8.065, 0.941, 21.233], [3.005, 2.872, 19.353], [0.443, 0.968, 21.188], [3.363, 6.146, 19.58], [8.613, 4.441, 23.522], [1.99, 4.442, 24.992], [-0.445, 0.939, 25.041], [8.207, 10.221, 15.843], [1.953, 6.188, 23.034], [5.949, 7.688, 20.85], [7.203, 6.188, 23.036], [7.258, 6.165, 20.966], [7.213, 2.704, 23.036], [9.736, 9.688, 23.223], [5.384, 9.969, 19.919], [3.079, 7.99, 21.439], [0.704, 2.693, 24.614], [7.243, 7.941, 24.987], [0.615, 7.925, 20.997], [4.801, 7.948, 25.052], [4.303, 8.102, 19.757], [9.607, 0.978, 19.551], [0.308, 9.812, 19.375], [8.454, 4.427, 21.367], [3.366, 4.445, 23.521], [5.955, 2.696, 24.619], [4.482, 9.693, 23.23], [5.448, 2.392, 19.943], [8.233, 9.564, 19.318], [5.953, 4.611, 21.162], [8.404, 7.937, 21.39], [3.065, 4.41, 21.485], [4.677, 3.432, 16.028], [-0.449, 7.942, 25.046], [4.399, 4.27, 19.938], [4.806, 0.945, 25.044], [8.618, 7.939, 23.519], [4.799, 4.444, 25.05], [7.064, 9.522, 20.913], [3.372, 0.946, 23.518], [1.991, 7.941, 24.989], [5.95, 6.194, 24.622], [4.487, 2.697, 23.229], [7.115, 2.842, 20.94], [4.479, 6.196, 23.235], [1.665, 9.75, 20.94], [1.96, 9.692, 23.033], [1.764, 6.199, 20.876], [9.744, 7.946, 19.438], [8.234, 2.824, 19.282], [0.702, 9.689, 24.614], [9.836, 0.982, 17.49], [7.212, 9.692, 23.034], [1.672, 2.668, 20.915], [-0.452, 4.44, 25.048], [8.623, 0.941, 23.516], [5.953, 9.693, 24.616], [3.04, 0.934, 21.237], [6.278, 1.131, 14.21], [0.699, 6.188, 24.618], [2.212, 7.55, 16.448], [4.009, 0.968, 19.064], [1.45, 9.538, 17.179], [3.99, 5.794, 16.837], [2.314, 2.3, 14.598], [7.215, 3.049, 13.821], [7.007, 4.976, 14.942], [1.076, 0.992, 13.361], [3.037, 4.302, 13.707], [6.956, 7.63, 15.321], [-0.444, 4.401, 17.467], [8.454, 6.209, 19.361], [5.901, 1.423, 10.562], [6.34, 3.04, 17.36], [4.238, 1.095, 15.334], [-0.436, 8.113, 17.508], [1.851, 10.09, 15.119], [7.072, 9.525, 13.784], [5.417, 1.007, 17.628], [5.047, 7.612, 18.061], [3.151, 8.388, 14.378], [4.198, 9.614, 10.496], [4.713, 9.377, 15.742], [1.941, 4.817, 15.9], [1.172, 2.708, 16.686], [0.39, 6.255, 16.677], [4.702, 6.354, 14.688], [0.32, 2.616, 19.342], [0.548, 6.218, 19.132], [0.627, 4.484, 20.973], [5.499, 4.81, 18.413], [6.446, 9.176, 17.128]]}, "run_times": ["melt and quench of 2 cells with the learned potential PET-MAD, 64 runs (174 atoms): 2,532 to 4,941 s each on 4 vCPUs (AMD EPYC, Intel Xeon).", "r²SCAN relaxation in VASP, 127 runs (174 atoms): 2,236 to 8,205 s each on 16 vCPUs (AMD EPYC, Intel Xeon).", "HSE06 single point in VASP, 4 runs (174 atoms): 1,864 to 2,504 s each on 16 vCPUs (AMD EPYC, Intel Xeon)."]}